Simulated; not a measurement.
{"formula": "La3PtSn3", "space_group": "C2/m", "property": "electric field gradients and quadrupole couplings", "method": {"name": "r²SCAN", "program": "dft", "known_error": "These runs use the DFT code's usual PAW data, as the ground state did."}, "notes": ["The gradients are for atoms at rest. Vzz is the tensor's principal value of largest size. A coupling is the size of eQVzz/h, for the isotope's tabulated quadrupole moment Q (Stone, IAEA, INDC(NDS)-0833, 2021). A site's number counts its element's sites in the structure's order.", "Spin–orbit coupling is left out, which can move the gradients at and beside Pt and Sn. In our tests it moved some heavy elements' by next to nothing, and Bi's in Bi₂Se₃ by over half.", "We haven't compared a gradient at Pt with measurement, so the known error doesn't cover it.", "The gradients are those of the magnetic state, whose order, uneven filling of the orbitals or slight distortion can give a site a gradient or an asymmetry that the structure's symmetry forbids. Where it makes a site's atoms differ, the largest is given. An NQR line leaves out the hyperfine field of that order, which would split it.", "The remaining notes are on the crystal's structure and ground state.", "r²SCAN can give a metal moments that are too large, or that the real one lacks, and can choose the wrong order."], "caution": "Some of these results are doubtful; see the notes after them.", "values": {"sites": {"La1": {"Vzz_1e21_V_per_m2": -3.7, "asymmetry": 0.96, "isotope": "139La", "quadrupole_coupling_size_MHz": 18.4, "highest_NQR_line_MHz": 3.56}, "La2": {"Vzz_1e21_V_per_m2": -2.01, "asymmetry": 0.86, "isotope": "139La", "quadrupole_coupling_size_MHz": 10.0, "highest_NQR_line_MHz": 1.97}, "La3": {"Vzz_1e21_V_per_m2": 5.95, "asymmetry": 0.32, "isotope": "139La", "quadrupole_coupling_size_MHz": 29.6, "highest_NQR_line_MHz": 6.28}, "Pt": {"Vzz_1e21_V_per_m2": 13.6, "asymmetry": 0.45, "Vzz_axis": "towards a neighbouring Sn"}, "Sn1": {"Vzz_1e21_V_per_m2": 20.8, "asymmetry": 0.29}, "Sn2": {"Vzz_1e21_V_per_m2": -16.6, "asymmetry": 0.5}, "Sn3": {"Vzz_1e21_V_per_m2": 17.2, "asymmetry": 0.36}}}, "structure": {"cell": {"a": 11.638, "b": 4.731, "c": 15.678, "beta": 110.66}, "sites": [["La", "4i", 0.0306, 0, 0.3842], ["La", "4i", 0.1, 0, 0.9234], ["La", "4i", 0.2468, 0, 0.2401], ["Pt", "4i", 0.2439, 0, 0.6144], ["Sn", "4i", 0.3513, 0, 0.4673], ["Sn", "4i", 0.3796, 0, 0.9221], ["Sn", "4i", 0.4628, 0, 0.7629]], "relaxed_in": "r²SCAN", "starting_structure": "a calculated one from the Alexandria database"}, "ground_state": {"method": "r²SCAN", "program": "dft", "energy_above_hull_meV_per_atom": 19, "magnetic_order": "ferromagnetic", "kind_of_order_is_decided_in_this_method": false}, "notes_on_the_results": {"notes": ["By Löwdin's projections in the DFT code, Pt's d orbitals hold 9.00 electrons, and dxy + dx²−y² − (dxz + dyz)/2 − dz² is −0.01, with z along the axis of Vzz. These counts move charge from anions to cations, so they compare only between sites with like neighbours, and to about 0.03 electron. A positive imbalance makes Vzz more positive, but uneven p orbitals, which aren't counted, often outweigh it.", "The gradient at Pt is what is left of large parts that cancel.", "At La1, La2, La3, Sn1, Sn2 and Sn3, a coarser mesh of k-points may change the gradient by up to a quarter, or by 0.04 × 10²¹ V/m² where it is small.", "Where the asymmetry is near 1, Vzz's sign and axis say little.", "The remaining notes are on the crystal's structure and ground state.", "The magnetic order is undecided, since the lowest states are too close to rank with confidence."]}, "run_times": {"this_property": ["r²SCAN single point with electric field gradients (14 atoms, 540 k-points, spin-polarised): 7.5 min on 16 vCPUs (Intel Xeon).", "r²SCAN single point with electric field gradients on a coarser k-mesh as a check (14 atoms, 288 k-points, spin-polarised): 93 s on 16 vCPUs (Intel Xeon).", "r²SCAN single point (14 atoms, 300 k-points, spin-polarised): 2.2 min on 16 vCPUs (AMD EPYC).", "Together these used 3.0 vCPU-hours."]}}